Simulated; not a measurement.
{"formula": "Ba2Ti6O13", "space_group": "C2/m", "property": "surface energy and band edges", "of": {"face": "(1 0 0)", "terminations": ["half a plane of Ba, with O at 0.30 Å beneath it as cut", "half a plane of Ba, with O at 0.76 Å beneath it as cut"]}, "method": {"name": "r²SCAN+U (U = 1.4 eV on Ti) on a slab", "program": "dft"}, "notes": ["The cut leaves half of one plane on each side, and a face that ends in a whole plane can have very different values.", "The cut breaks 23.7 Ba–O (2.73 to 3.27 Å) and 2.8 Ti–O (1.92 Å) bonds per nm², for the two new faces together.", "The slab's two sides differ, so its energy and stress are their means, and any pair of numbers is in the order of the terminations.", "With a U, the d or f electrons at a face may have several states, and no other was sought.", "The slab is bare and stoichiometric. A learned potential (PET-OMat) chose its cut and starting positions, from which r²SCAN+U relaxed it, with its middle held.", "The remaining notes are on the crystal's structure and ground state.", "A non-collinear magnetic order, of which none was calculated, may be lower.", "r²SCAN+U can choose the wrong magnetic order, or give one to a crystal that really has none.", "A U can give moments to a compound with one d electron that really has none, as it does the metal SrVO₃, and VO₂, whose ions really pair."], "caution": "Some of these results are doubtful; see the notes after them.", "values": {"mean_surface_energy_J_per_m2": null, "ionisation_energy_eV": null, "electron_affinity_eV": null}, "structure": {"cell": {"a": 15.177, "b": 3.954, "c": 9.086, "beta": 98.39}, "sites": [["Ba", "4i", 0.4491, 0, 0.2246], ["Ti", "4i", 0.1206, 0, 0.0991], ["Ti", "4i", 0.1688, 0, 0.4435], ["Ti", "4i", 0.2472, 0, 0.7787], ["O", "2a", 0, 0, 0], ["O", "4i", 0.0709, 0, 0.3011], ["O", "4i", 0.13, 0, 0.6202], ["O", "4i", 0.1697, 0, 0.9201], ["O", "4i", 0.2357, 0, 0.2461], ["O", "4i", 0.2996, 0, 0.57], ["O", "4i", 0.3754, 0, 0.8896]], "relaxed_in": "r²SCAN+U (U = 1.4 eV on Ti)", "starting_structure": "a calculated one from the Materials Project", "slab": {"atoms": 126, "thickness_A": 22.5, "surface_cell": {"a": 7.91, "b": 9.91, "gamma": 66.5}}}, "ground_state": {"method": "r²SCAN+U", "program": "dft", "energy_above_hull_meV_per_atom": 0, "magnetic_order": "antiferromagnetic"}, "notes_on_the_results": {"notes": ["The slab, or the cell that it's set against, may not have kept the crystal's state of spins and orbitals, since the slab has under a quarter of that cell's gap. So its figures are unreliable, and none is given as a value."], "on_the_method": {"known_error": "None applies, since it gives no value."}}, "run_times": {"this_property": ["The learned potential PET-OMat, first guess at the structure, which DFT may not use (42 atoms): 12 s on 4 vCPUs (AMD EPYC).", "The learned potential PET-OMat, screening and relaxations of candidate slabs, 4 runs: from 84 s (at most 96 atoms, 1 face) to 7.5 min (at most 200 atoms, 6 faces) on 16 vCPUs, summing to 15 min.", "r²SCAN+U relaxation in a fixed cell, 4 runs (84 atoms, spin-polarised, cell with vacuum): from 32 min (6 k-points, 13 steps) to 95 min (9 k-points, 9 steps) on 16 vCPUs (AMD EPYC), summing to 4.4 h.", "r²SCAN+U relaxation in a fixed cell, 8 runs (spin-polarised, cell with vacuum): from 15 min (126 atoms, 9 k-points, 5 steps) to 4.2 h (126 atoms, 20 k-points, 8 steps) on 32 vCPUs, summing to 17 h.", "r²SCAN+U single point, 10 runs (spin-polarised): from 1.7 min (42 atoms, 4×4×4 k-mesh) to 22 min (84 atoms, 9 k-points, cell with vacuum) on 16 vCPUs, summing to 90 min.", "r²SCAN+U single point, 16 runs (spin-polarised): from 6.7 min (42 atoms, 392 k-points) to 8.4 h (126 atoms, 49 k-points, cell with vacuum) on 32 vCPUs, summing to 26 h.", "r²SCAN+U single point with band energies, 4 runs (126 atoms, spin-polarised, cell with vacuum): from 15 min (12 k-points, bands at 17 k-points) to 2.2 h (42 k-points, bands at 17 k-points) on 32 vCPUs, summing to 3.5 h.", "r²SCAN+U single point with band energies, 2 runs (42 atoms, bands at 1 k-point, spin-polarised): 54 s (18 k-points) and 2.0 min (45 k-points) on 16 vCPUs.", "HSE06 single point with band energies (42 atoms, 18 k-points, bands at 6 k-points, spin-polarised): 21 min on 32 vCPUs (AMD EPYC).", "HSE06 single point, 3 runs (84 atoms, spin-polarised, cell with vacuum): from 3.0 h (6 k-points) to 3.5 h (9 k-points) on 32 vCPUs, summing to 9.4 h.", "r²SCAN+U relaxation in a fixed cell, with its SCF unconverged (84 atoms, 9 k-points, spin-polarised, cell with vacuum): 19 min on 16 vCPUs (AMD EPYC).", "HSE06 single point, with its SCF unconverged, 2 runs (84 atoms, 9 k-points, spin-polarised, cell with vacuum): 20 to 74 min each on 32 vCPUs (AMD EPYC).", "r²SCAN+U single point, with its SCF unconverged, 4 runs (126 atoms, spin-polarised, cell with vacuum): from 60 min to 4.5 h (both of those: 16 k-points) on 32 vCPUs, summing to 13 h.", "r²SCAN+U single point, out of memory, 2 runs (126 atoms, spin-polarised, cell with vacuum): 21 s (42 k-points) and 21 s (49 k-points) on 32 vCPUs (AMD EPYC).", "HSE06 single point, unfinished (84 atoms, 9 k-points, spin-polarised, cell with vacuum): 20 h on 32 vCPUs (AMD EPYC).", "Together these used 3011 vCPU-hours.", "These runs were for 5 cuts of its faces together."]}}